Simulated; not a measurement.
{"formula": "SrMoMnP2", "space_group": "I-4m2", "property": "magnetic moments under pressure", "method": {"name": "r²SCAN, from cells of slightly less and more volume with the shape and atoms relaxed, at 0 K", "program": "dft", "known_error": "In our tests of r²SCAN on three strongly magnetic metals, the net moment's fall with pressure was within 12% of the measured one in two of them, but three times too small in YFe₂, and in 29 crystals whose d ln m/d ln V was 1 or more, another meta-GGA found no magnetic order in half, and typically differed by a factor of two in the rest."}, "notes": ["The remaining notes are on the crystal's structure and ground state.", "r²SCAN can give a metal moments that are too large, or that the real one lacks, and can choose the wrong order."], "values": {"log_moment_slope_with_log_volume": 0.54, "hydrostatic_bulk_modulus_GPa": 75.3}, "structure": {"cell": {"a": 3.939, "c": 12.418}, "sites": [["Sr", "2a", 0, 0, 0], ["Mo", "2c", 0, 0.5, 0.25], ["Mn", "2d", 0, 0.5, 0.75], ["P", "4e", 0, 0, 0.3606]], "relaxed_in": "r²SCAN", "starting_structure": "a calculated one from the Alexandria database"}, "ground_state": {"method": "r²SCAN", "program": "dft", "energy_above_hull_meV_per_atom": 78, "magnetic_order": "ferromagnetic"}, "notes_on_the_results": {"notes": ["With 2% less and more volume (steps of 0.02 in ln V), and the shape and atoms relaxed, in the same magnetic order, the pressure changes by +1.56 and −1.45 GPa, which is a bulk modulus of 75.3 GPa. Each 1% of volume changes a by 0.23% and c by 0.53%.", "The integral of the spin density's size, which is 0.82 μB per atom, changes by −1.09% when squeezed and by +1.08% when stretched, so d ln m/d ln V is 0.54. The net moment changes by −0.014 and +0.010 μB per formula unit."]}, "run_times": {"this_property": ["r²SCAN relaxation in a fixed cell, 5 runs (5 atoms, 972 k-points, spin-polarised): from 6 s (1 step) to 20 s (3 steps) on 16 vCPUs, summing to 68 s."]}}